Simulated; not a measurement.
{"formula": "Li2AgPdF6", "space_group": "P1", "property": "magnetic ground state among collinear orders", "method": {"name": "r²SCAN", "program": "dft", "known_error": "On insulators without a U in our tests, it told rightly whether a magnet has a net moment or is an antiferromagnet in 124 of 135, missed measured ordered moments by 0.4 μB on average, and gave an order to 9 of 22 that really have none. Its competing phases and elements may have used any of our builds. Put on one zero, their energies agreed within 0.13 meV per atom in nine of ten, but about one magnetic run in fifty ended in another state."}, "notes": ["The moments are spins alone, and a site's is that within a sphere whose radius is about 0.4 of its atom's shortest bond.", "A label such as F5 counts that element's sites, in the structure's order."], "caution": "Some of these results are doubtful; see the notes after them.", "structure": {"cell": {"a": 5.215, "b": 5.359, "c": 5.6, "alpha": 90.45, "beta": 65.09, "gamma": 62.92}, "sites": [["Li", "1a", 0, 0, 0], ["Li", "1a", 0.0119, 0.4227, 0.4681], ["Ag", "1a", 0.4573, 0.2436, 0.8289], ["Pd", "1a", 0.4427, 0.747, 0.359], ["F", "1a", 0.2476, 0.5363, 0.5814], ["F", "1a", 0.2642, 0.7035, 0.1232], ["F", "1a", 0.6043, 0.9868, 0.1481], ["F", "1a", 0.6081, 0.7782, 0.6086], ["F", "1a", 0.9325, 0.3371, 0.1776], ["F", "1a", 1.0006, 0.1394, 0.663]], "relaxed_in": "r²SCAN", "starting_structure": "a calculated one from the Alexandria database"}, "values": {"magnetic_order": "antiferromagnetic", "kind_of_order_is_decided_in_this_method": false, "net_moment_μB_per_formula_unit": 0.0, "site_moments_μB": {"Pd": [0.62, -0.62], "F5": [0.1, -0.1], "F6": [0.11, -0.11]}, "list_of_orders": [{"order": "the ground state's order (spins opposed in none of the Pd–Pd pairs at 5.21 Å, all at 5.36 Å and all at 5.60 Å)", "energy_meV_per_magnetic_atom": -0.4}, {"order": "spins opposed in all of the Pd–Pd pairs at 5.21 Å, all at 5.36 Å and none at 5.60 Å", "energy_meV_per_magnetic_atom": -0.3}, {"order": "spins opposed in none of the Pd–Pd pairs at 5.21 Å, none at 5.36 Å and all at 5.60 Å", "energy_meV_per_magnetic_atom": -0.1}, {"order": "parallel spins", "energy_meV_per_magnetic_atom": 0}]}, "ground_state": {"method": "r²SCAN", "program": "dft", "energy_above_hull_meV_per_atom": 47}, "notes_on_the_results": {"notes": ["By their coarse meshes of k-points, the list's energies can be several meV off.", "The lowest orders that were compared lie within 1 meV per magnetic atom of each other, so in this method the crystal would order only below about 10 K, if at all, unless other pairs of spins couple more strongly.", "The magnetic order is undecided, since the lowest states are too close to rank with confidence. One of them has a net moment of 1.0 μB per formula unit, and the values are for another. Spins are parallel out to 5.21 Å, and opposed in all of the Pd–Pd pairs at 5.36 Å and in all at 5.52 Å. The spins form alternating (0 1 −1) layers, 3.9 Å apart.", "This is the lowest state found from nine collinear starts. The list's distances and energies, per Pd, are from rougher runs with fewer k-points, on the structure relaxed from parallel spins. With the full k-points, and relaxed only where that promised a gain, this state lies 0.4 meV per Pd below parallel spins. Relaxing this order promised next to no gain, so its structure is the one to which the parallel start relaxed. The gap depends on the order: in r²SCAN and on the same k-points, another state, with a net moment of 1.0 μB per formula unit, has a gap that is 0.06 eV narrower. In the rougher runs, an opposed order at +0.4 meV per Pd has a gap in r²SCAN that is 0.19 eV wider than parallel spins'. The list leaves out further states, from 0.0 up.", "Without a U, the gap in r²SCAN of a compound with moments on an open d shell can be several times too narrow."]}}